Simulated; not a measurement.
{"formula": "NaMnVCl6", "space_group": "P-31c", "property": "magnetocrystalline anisotropy and orbital moments", "method": {"name": "r²SCAN with spin–orbit coupling, in the projected form, by second variation", "program": "dft", "known_error": "Our tests hardly cover such a crystal, and so don't give its error. r²SCAN has no unique form for spins that can tilt. On 60 random magnets with small cells, in the DFT code but with older PAW data and coarser k-meshes, the spin–orbit part in its multicollinear form, which we trust less, differed from the projected form's by a median of 21%, and had the other sign for 6. In the projected form, second variation came within 10% of self-consistent runs for 56 of the 58 of those that had both."}, "notes": ["These values belong to the calculated collinear order, which may well not be the real one, and another order would have others.", "The anisotropy is for 0 K, and includes the dipolar energy. We haven't tested the orbital moments against measurements.", "The remaining notes are on the crystal's structure and ground state.", "In our tests on five chlorides and bromides, the gap in r²SCAN with a U was up to 1.5 eV too narrow.", "r²SCAN+U can choose the wrong magnetic order, or give one to a crystal that really has none."], "caution": "Some of these results are doubtful; see the notes after them.", "values": {"anisotropy_constant_MJ_per_m3": -0.15, "anisotropy_energy_meV_per_magnetic_atom": -0.098, "easy_plane_at_right_angles_to": "c", "direction_is_clear_of_the_known_error": null, "field_that_turns_it_out_of_the_plane_T": 0.96, "spin_magnetisation_T": 0.38, "orbital_moments_μB": {"spins along c": {"Mn": 0.005, "V": -0.019}, "spins along [1 −1 0]": {"Mn": 0.004, "V": -0.036}}}, "structure": {"cell": {"a": 6.378, "c": 12.108}, "sites": [["Na", "2b", 0, 0, 0], ["Mn", "2c", "1/3", "2/3", 0.25], ["V", "2d", "2/3", "1/3", 0.25], ["Cl", "12i", 0.0167, 0.366, 0.6367]], "relaxed_in": "r²SCAN+U (U = 1.7 eV on Mn and 1 eV on V)", "starting_structure": "a calculated one from the Alexandria database"}, "ground_state": {"method": "r²SCAN+U", "program": "dft", "energy_above_hull_meV_per_atom": 0, "magnetic_order": "ferromagnetic", "kind_of_order_is_decided_in_this_method": false}, "notes_on_the_results": {"notes": ["These values may be far off, even in sign, since it is an insulator whose V has 2 of one spin's d orbitals, and none of the other's, over 80% full.", "Spin–orbit coupling is added to the collinear state by second variation. In r²SCAN the spin moments within atomic spheres are Mn 4.45, V 1.76 μB. This calculation leaves out the U, so its moments and gap differ from the ground state's. The magnetic atoms are taken to be those of Mn and V. Without spin–orbit coupling, and on a rough k-mesh, the gap is about 0.7 eV.", "The spins come out lying in the plane at right angles to c. Along c they cost 0.098 meV per magnetic atom more, so K = −0.147 MJ/m³. In our tests on insulators semilocal functionals have missed by as much as this K, so which direction is easiest is in some doubt.", "In meV per magnetic atom, the energy along [1 −1 0] less that along c is made of −0.077 from spin–orbit coupling in second variation and −0.021 from the dipolar fields between the atoms (without a sample's shape). Half the change in each element's spin–orbit energy is Na +0.000, Mn +0.002, V −0.065, Cl −0.013. That splits what two elements cause together equally between them, and would add up to the first part if second order were exact.", "Orbital moments are means over a site's atoms, projected on orthogonalised (Löwdin) atomic orbitals, in second variation, and positive where parallel to the atom's spin.", "As a magnet it has no easy axis, and so no magnetic hardness.", "The dipolar part is summed over the spin density of the run without spin–orbit coupling. It leaves out each atom's field on itself, taking an atom to be all the points that lie nearest to it. With touching spheres as the atoms, it would be −0.020 meV per magnetic atom, in place of −0.021.", "In its projected form, r²SCAN sees the spin density only along the direction that is being tested, so a tilt of the spins away from that direction has no exchange field.", "The finest k-mesh has 384 points, with a smearing of 0.05 eV. The directions are compared by their free energies at that smearing. The PAW data and the cutoff, of 528 eV, are the defaults of the DFT code.", "The remaining notes are on the crystal's structure and ground state.", "The magnetic order is undecided, since the lowest states are too close to rank with confidence.", "The gap depends on the order: in r²SCAN+U and on the same k-points, another state, with opposed spins and no net moment, has a gap that is 0.09 eV wider."]}, "run_times": {"this_property": ["r²SCAN single point, 2 runs (18 atoms, spin-polarised): 26 s (32 k-points) and 26 s (48 k-points) on 4 vCPUs (Intel Xeon).", "NumPy and SciPy, dipolar sum over the spin density: 27 s on 4 vCPUs (Intel Xeon).", "r²SCAN single point with force-theorem magnetic anisotropy, continued from the converged state (18 atoms, 48 k-points, 384-point k-mesh for the non-self-consistent bands, spin-polarised): 3.4 min on 4 vCPUs (Intel Xeon).", "Together these used 19 vCPU-minutes."]}}